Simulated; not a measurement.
{"material": "Be(0001) on Mo-ended MoB₂(0001) (rhombohedral MoB₂ structure)", "family": "metal films on borides", "design": {"metal": "Be(0001)", "substrate": "MoB2(0001):Mo"}, "interface": "Be(0001) on Mo-ended MoB₂(0001) (rhombohedral MoB₂ structure)", "metal_structure": "hcp", "model": "A clean film on a clean face, at 0 K. It is strained to a common cell with at least six of its atoms to a layer, and never to a smaller one or a multiple of that, even where the two lattices match, so it usually meets the face at many different sites. The work of adhesion is the work to part them, or twice the metal's surface energy if that is less. The contact angle follows from it by the Young–Dupré equation.", "method": "r²SCAN+rVV10 with PAW at 450 eV, in the DFT code. The learned potential PET-MAD searched for the face's reconstruction and the film's placing, and DFT relaxed the lowest that it found, with the ceramic's lower half held and the film's outer layers rigid. There is no dipole correction. Each material's crystal and surface energy, and an insulator's band edges, were calculated once beforehand, and aren't among this design's timed runs.", "check_against_measurements": {"summary": "The work of adhesion was compared with published wetting, mostly read at second hand (Samsonov 1973, Passerone 2006 and 2007, and others). Nearly all is of liquid drops, whose works were divided by 0.78, the median ratio of the liquids' measured tensions to the calculated surface energies. On 18 pairs, changes were 1.21 J/m² off, against 1.36 for predicting none. All 18 were calculated to wet fully, though 13 were measured at over 90°, perhaps on oxidised faces. Each value is then twice the metal's surface energy, whatever the substrate. With one disputed pair, Cu on TiB₂, the method is no better than predicting no change. The height is unchecked. Those pairs are all on TiB₂, ZrB₂ and HfB₂, so the other borides are unchecked, as are films of Sb, Bi and compounds.", "properties": {"work of adhesion": {"bar": "missed, with an error in a change of 1.21 J/m² where at most 0.45 was allowed, and 55% of signs right where 80% were needed", "least_change_taken_as_resolved": "1.3 J/m²"}}}, "warnings": ["This face's ending names its highest atoms, or an ionic crystal's highest cation, which needn't make up its whole outer plane."], "work_of_adhesion_J_per_m2": 3.99, "work_to_part_J_per_m2": 4.46, "work_to_part_before_sides_relax_J_per_m2": 5.24, "work_to_part_by_PET_MAD_J_per_m2": 4.19, "given_back_as_sides_relax_J_per_m2": {"film": 0.56, "ceramic": 0.22}, "contact_angle_degrees": 0, "metal_surface_energy_J_per_m2": 1.99, "ceramic_surface_energy_mean_of_both_faces_J_per_m2": 3.67, "first_layer_above_highest_ceramic_atom_angstrom": 1.91, "first_layer_to_nearest_ceramic_atom": {"Be–B": {"least_angstrom": 3.54, "mean_angstrom": 3.77, "film_atoms": 7, "film_atoms_near_the_least": 6, "near_means_within_angstrom": 0.35}, "Be–Mo": {"least_angstrom": 2.3, "mean_angstrom": 2.43, "film_atoms": 7, "film_atoms_near_the_least": 7, "near_means_within_angstrom": 0.35}}, "in_the_top_angstrom_of_a_cell_of_the_bare_face": "1 Mo", "area_angstrom2": 31.4, "film_principal_strains": [0.0067, 0.0067], "angle_as_laid_between_film_shortest_in_plane_bond_and_face_shortest_repeat_degrees": 19.1, "k_mesh": [5, 5, 1], "crystals": ["MoB₂ is indexed in R-3m, with a = 3.010 Å, c = 20.848 Å, as DFT relaxed it. It started from the Materials Project's entry mp-2331, which PET-MAD relaxed first."], "structure_relaxed_by_PET_MAD": {"cell_angstrom": [[6.019, 0.0, 0.0], [-3.01, 5.213, 0.0], [0.0, 0.0, 30.856]], "elements": ["B", "B", "B", "B", "B", "B", "B", "B", "Mo", "Mo", "Mo", "Mo", "B", "B", "B", "B", "B", "B", "B", "B", "Mo", "Mo", "Mo", "Mo", "B", "B", "B", "B", "B", "B", "B", "B", "Mo", "Mo", "Mo", "Mo", "B", "B", "B", "B", "B", "B", "B", "B", "Mo", "Mo", "Mo", "Mo", "Be", "Be", "Be", "Be", "Be", "Be", "Be", "Be", "Be", "Be", "Be", "Be", "Be", "Be", "Be", "Be", "Be", "Be", "Be", "Be", "Be", "Be", "Be", "Be", "Be", "Be", "Be", "Be"], "positions_angstrom": [[1.506, 0.872, 5.5], [0.001, 3.478, 5.5], [4.515, 0.872, 5.5], [3.01, 3.478, 5.5], [0.001, 0.003, 5.51], [-1.504, 2.61, 5.51], [3.01, 0.003, 5.51], [1.506, 2.61, 5.51], [0.0, 1.74, 7.093], [-1.504, 4.346, 7.093], [3.01, 1.74, 7.093], [1.505, 4.346, 7.093], [0.0, 0.001, 8.689], [-1.505, 2.608, 8.689], [3.01, 0.001, 8.689], [1.505, 2.608, 8.689], [0.001, 1.739, 9.286], [-1.504, 4.345, 9.286], [3.011, 1.739, 9.286], [1.506, 4.345, 9.286], [0.0, 0.0, 10.894], [-1.505, 2.606, 10.894], [3.01, 0.0, 10.894], [1.505, 2.606, 10.894], [-0.0, 1.736, 12.449], [-1.506, 4.342, 12.446], [3.01, 1.737, 12.446], [1.505, 4.342, 12.446], [1.504, 0.869, 12.494], [0.0, 3.473, 12.494], [4.516, 0.869, 12.494], [3.01, 3.474, 12.495], [0.002, -0.005, 14.048], [-1.508, 2.607, 14.048], [3.01, -0.001, 14.032], [1.508, 2.609, 14.048], [1.505, 0.868, 15.622], [-0.005, 3.478, 15.622], [4.508, 0.866, 15.623], [3.006, 3.474, 15.676], [0.002, -0.017, 16.297], [-1.524, 2.606, 16.297], [3.005, -0.003, 16.27], [1.511, 2.616, 16.297], [1.509, 0.88, 17.792], [-0.014, 3.473, 17.792], [4.519, 0.855, 17.793], [3.01, 3.476, 17.969], [3.243, 5.642, 19.805], [4.764, 2.187, 19.804], [4.999, 4.388, 19.844], [8.82, 1.293, 19.845], [7.031, 2.595, 19.81], [7.24, 4.742, 19.847], [3.005, 3.474, 20.281], [3.875, 4.494, 21.816], [2.126, 5.945, 21.712], [5.588, 2.992, 21.713], [6.014, 5.206, 21.772], [7.316, 1.468, 21.713], [7.7, 3.71, 21.814], [3.455, 2.203, 21.814], [3.431, 5.702, 23.571], [4.721, 1.979, 23.571], [5.151, 4.213, 23.571], [8.59, 1.234, 23.571], [6.87, 2.724, 23.571], [7.3, 4.958, 23.571], [3.001, 3.468, 23.571], [3.861, 4.461, 25.356], [2.141, 5.951, 25.356], [5.581, 2.972, 25.356], [6.011, 5.206, 25.356], [7.3, 1.482, 25.356], [7.73, 3.716, 25.356], [3.431, 2.227, 25.356]]}, "structure_relaxed_by_DFT": {"cell_angstrom": [[6.019, 0.0, 0.0], [-3.01, 5.213, 0.0], [0.0, 0.0, 30.856]], "elements": ["B", "B", "B", "B", "B", "B", "B", "B", "Mo", "Mo", "Mo", "Mo", "B", "B", "B", "B", "B", "B", "B", "B", "Mo", "Mo", "Mo", "Mo", "B", "B", "B", "B", "B", "B", "B", "B", "Mo", "Mo", "Mo", "Mo", "B", "B", "B", "B", "B", "B", "B", "B", "Mo", "Mo", "Mo", "Mo", "Be", "Be", "Be", "Be", "Be", "Be", "Be", "Be", "Be", "Be", "Be", "Be", "Be", "Be", "Be", "Be", "Be", "Be", "Be", "Be", "Be", "Be", "Be", "Be", "Be", "Be", "Be", "Be"], "positions_angstrom": [[1.506, 0.872, 5.5], [0.001, 3.478, 5.5], [4.515, 0.872, 5.5], [3.01, 3.478, 5.5], [0.001, 0.003, 5.51], [-1.504, 2.61, 5.51], [3.01, 0.003, 5.51], [1.506, 2.61, 5.51], [0.0, 1.74, 7.093], [-1.504, 4.346, 7.093], [3.01, 1.74, 7.093], [1.505, 4.346, 7.093], [0.0, 0.001, 8.689], [-1.505, 2.608, 8.689], [3.01, 0.001, 8.689], [1.505, 2.608, 8.689], [0.001, 1.739, 9.286], [-1.504, 4.345, 9.286], [3.011, 1.739, 9.286], [1.506, 4.345, 9.286], [0.0, 0.0, 10.894], [-1.505, 2.606, 10.894], [3.01, 0.0, 10.894], [1.505, 2.606, 10.894], [-0.0, 1.738, 12.45], [-1.506, 4.344, 12.441], [3.01, 1.738, 12.441], [1.505, 4.343, 12.441], [1.504, 0.87, 12.489], [-0.001, 3.474, 12.489], [4.516, 0.869, 12.489], [3.01, 3.475, 12.481], [0.002, -0.015, 14.054], [-1.52, 2.612, 14.054], [3.009, 0.0, 14.03], [1.516, 2.616, 14.054], [1.508, 0.871, 15.647], [-0.004, 3.477, 15.647], [4.514, 0.865, 15.647], [3.009, 3.475, 15.687], [0.006, -0.003, 16.301], [-1.512, 2.602, 16.302], [3.009, -0.0, 16.283], [1.503, 2.614, 16.302], [1.504, 0.886, 17.777], [-0.019, 3.466, 17.778], [4.53, 0.858, 17.777], [3.008, 3.474, 17.984], [3.258, 5.643, 19.81], [4.762, 2.169, 19.811], [5.0, 4.364, 19.845], [8.8, 1.3, 19.845], [7.018, 2.604, 19.811], [7.256, 4.754, 19.844], [3.006, 3.472, 20.287], [3.872, 4.493, 21.837], [2.126, 5.948, 21.718], [5.589, 2.997, 21.719], [6.015, 5.21, 21.788], [7.322, 1.473, 21.719], [7.708, 3.713, 21.836], [3.456, 2.212, 21.837], [3.435, 5.706, 23.602], [4.725, 1.983, 23.602], [5.154, 4.217, 23.602], [8.594, 1.238, 23.602], [6.874, 2.727, 23.602], [7.304, 4.962, 23.602], [3.005, 3.472, 23.602], [3.865, 4.465, 25.387], [2.145, 5.954, 25.387], [5.584, 2.976, 25.387], [6.014, 5.21, 25.387], [7.304, 1.486, 25.387], [7.734, 3.72, 25.387], [3.435, 2.231, 25.387]]}, "work_of_adhesion_is_capped": "The calculated work to part is larger than the metal's own work of cohesion, so the work of adhesion is the latter. The work to part is the interface's, and a margin of under about 0.1 J/m² doesn't settle which would break first.", "notes_on_the_results": {"warnings": ["The ceramic's top, from which the height is taken, is at its highest Mo, and 0.20 Å above the bare face's. Of the atoms in its outer 1 Å, 1 of 4 Mo has risen by 0.21 Å. The rest have kept their heights within 0.1 Å."]}, "run_times": ["search of a film's placings with PET-MAD (76 atoms): 45 s on 16 vCPUs (Intel Xeon).", "r²SCAN+rVV10 relaxation of a slab, 5 runs (28 to 76 atoms): 16 to 178 s each on 16 vCPUs (AMD EPYC)."]}